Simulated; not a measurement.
{"formula": "BaNi2Al5", "space_group": "Immm", "property": "relaxed structure and formation energy", "method": {"name": "r²SCAN", "program": "dft", "known_error": "On alloys and other crystals with few anions or none in our tests, it missed measured formation enthalpies by 0.05 eV per atom and volumes by 1.5% on average. Its competing phases and elements may have used one too. Put on one zero, their energies agreed within 0.13 meV per atom in nine of ten, but about one magnetic run in fifty ended in another state."}, "notes": ["A learned potential took the relaxation's first steps, and DFT finished it. No distortion of lower symmetry was looked for, except any that an order of spins or orbitals brings, so the crystal may be unstable against one.", "The hull is built from a list of measured and predicted phases of these elements, in the same method. Most of those were relaxed by a learned potential and then loosely by DFT, which in a few left the potential's cell as it was.", "In our tests the cohesive energies of 22 transition metals missed by 0.4 eV per atom on average, and a compound carries its elements' errors in proportion.", "The states at the Fermi level are averaged over about 0.1 eV.", "A label such as Al1 counts that element's sites, in the structure's order.", "The formation energy is relative to bcc Ba, ferromagnetic fcc Ni and fcc Al.", "Our list of phases has no other structure of this formula, so none was compared."], "values": {"formation_energy_eV_per_atom": -0.481, "energy_above_hull_meV_per_atom": 30, "cohesive_energy_eV_per_atom": 4.14, "band_gap_eV": 0.0, "states_at_fermi_level_per_eV_per_atom": 0.31, "unenhanced_sommerfeld_coefficient_mJ_per_K2_per_mol_of_atoms": 0.72, "density_g_per_cm3": 4.42, "volume_Å3_per_atom": 18.31, "magnetic_order": "none", "dimensions_of_bonding": 3, "is_polar": false, "nearest_neighbours_Å": {"Ni–Al": 2.29, "Ba–Ni": 3.46}, "neighbours": {"Ba": "4 Ni at 3.46 Å, 14 Al (8 at 3.47, 2 at 3.55 and 4 at 3.61 Å) and 2 Ba at 4.06 Å", "Ni": "7 Al (1 at 2.29, 2 at 2.47 and 4 at 2.48 Å) and 2 Ba at 3.46 Å", "Al1": "2 Ni at 2.29 Å (180° apart), 8 Al at 2.98 Å and 2 Ba at 3.55 Å", "Al2": "3 Ni (1 at 2.47 and 2 at 2.48 Å), 5 Al (1 at 2.65, 2 at 2.75 and 2 at 2.98 Å) and 3 Ba (2 at 3.47 and 1 at 3.61 Å) [1 more Al at 3.47 Å]"}, "lowest_mixture_of_other_formulas": [{"formula": "Ni2Al3", "space_group": "P-3m1", "share_of_atoms": 0.625, "formation_energy_eV_per_atom": -0.64, "structure_is_from": "the Materials Project"}, {"formula": "Ba21Al40", "space_group": "P31m", "share_of_atoms": 0.347, "formation_energy_eV_per_atom": -0.298, "structure_is_from": "the Materials Project"}, {"formula": "BaAl4", "space_group": "I4/mmm", "share_of_atoms": 0.028, "formation_energy_eV_per_atom": -0.28, "structure_is_from": "the Materials Project"}], "energy_above_that_mixture_meV_per_atom": 30}, "structure": {"cell": {"a": 4.055, "b": 7.091, "c": 10.188}, "sites": [["Ba", "2a", 0, 0, 0], ["Ni", "4j", 0.5, 0, 0.2753], ["Al", "2d", 0.5, 0, 0.5], ["Al", "8l", 0, 0.1869, 0.3298]], "relaxed_in": "r²SCAN", "before_relaxation": {"source": "a calculated one from the Alexandria database", "space_group": "Immm", "cell": {"a": 4.089, "b": 7.137, "c": 10.187}, "sites": [["Ba", "2a", 0, 0, 0], ["Ni", "4j", 0.5, 0, 0.274], ["Al", "2d", 0.5, 0, 0.5], ["Al", "8l", 0, 0.1875, 0.3314]]}}, "notes_on_the_results": {"notes": ["The relaxed crystal is itself among the listed phases, one from Alexandria.", "No lower state came from starting with parallel or opposed spins."]}, "run_times": {"relaxation_and_ground_state": ["The learned potential PET-OMat, first guess at the structure, which DFT may not use (8 atoms): 12 s on 4 vCPUs (Intel Xeon).", "r²SCAN single point, 7 runs (8 atoms): from 7 s (288 k-points, light settings) to 19 s (288 k-points, spin-polarised, light settings) on 4 vCPUs (AMD EPYC), summing to 82 s.", "r²SCAN single point, 4 runs (16 atoms, 144 k-points, spin-polarised, light settings): 8 to 14 s each on 16 vCPUs (AMD EPYC), summing to 44 s.", "r²SCAN relaxation, 2 runs (8 atoms): 9 s (288 k-points, 6 steps) and 10 s (576 k-points, 3 steps) on 16 vCPUs (AMD EPYC).", "r²SCAN single point with band energies (8 atoms, 288 k-points, bands at 244 k-points): 14 s on 16 vCPUs (AMD EPYC).", "Together these used 27 vCPU-minutes."]}}